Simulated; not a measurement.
{"property": "adsorption energy", "adsorbate": "N2H4", "adsorbate_name": "hydrazine", "adsorbate_formula": "H4N2", "surface": "bare bixbyite In₂O₃(111)", "series": ["Adsorption of N2H4 on bare oxides, changing the oxide", "Adsorption of N2H4 on bixbyite In₂O₃(111), changing how the surface is ended"], "definition": "The energy of the slab with one adsorbate, less those of the relaxed clean slab and the free adsorbate, so that a negative one means binding. It has no zero-point, thermal or spin–orbit term.", "method": "Plane-wave PAW DFT, with a dipole correction and Gaussian smearing of 0.01 eV, extrapolated to none. r²SCAN+rVV10 relaxed the slabs at a cutoff of 570 eV with the Γ point. rev-vdW-DF2, RPBE-D3, HSE06-D3 and ωB97M-V are self-consistent single points on those structures, at 510 eV (570 for ωB97M-V). D3 is the dftd3 library's, with zero damping for RPBE and Becke–Johnson damping for HSE06. The free adsorbate is in a box, at Γ. The DFT code's cutoffs are the middle of a smooth edge, and its single points have its search for lower electronic states. The slab's runs have no spin, and that with the adsorbate was tested for a magnetic state.", "slab": "The slab was cut from the bulk crystal, with 3 trilayers, of which the lowest is held. Its back is bare and relaxed. Its cell has 72 O and 48 In, and one adsorbate on one side, which is 0.56 per nm².", "search": "The learned potential PET-MAD with D3 proposed poses from 80 starts and 48 further moves, and a second search proposed other sites for a product. DFT took a few steps in 10 trials, and went on to relax 5. The search was for the whole molecule, and didn't look for its reactions, whose products may lie much lower. Starts were put in contact, so a barrier may lie between the gas and a structure here.", "known_errors": "Against 25 measured energies of small molecules on bare MgO, TiO₂ and ZnO, r²SCAN+rVV10 passed our check. It missed them by 0.12 eV on average (20% of their mean), always binding too strongly, and changes between like cases by 0.08 eV (23%). The other methods' errors in the energies were 9% in rev-vdW-DF2, 17% in RPBE-D3, 24% in HSE06-D3 and 19% in ωB97M-V. In 76 adsorptions of molecules on silicon and, less often, its oxide and nitride, mostly weak ones, the mean differences from our values corrected to CCSD(T) were 8% (0.05 eV) for r²SCAN+rVV10, 10% for rev-vdW-DF2, 12% for ωB97M-V, 15% for RPBE-D3 and 17% for HSE06-D3. In 70 random cases, two searches that were at least as thorough as this one differed by over 0.05 eV in five (by up to 1.2 eV, or about 50%), and in a sixth only one of them found a minimum with the molecule whole. So a lower structure is missed in a few per cent or more. In 25 cases, 1.3 to 2 times the area moved the energy by 0.02 eV on average (1%), and 0.19 at most. In 27 cases on nine crystalline faces, a slab half as thick again moved it by 0.01 eV on average (1%) and 0.08 at most, but on rutile TiO₂(110) the thickness moved it by up to 0.3 eV (12%).", "doubts": ["Some of these results are doubtful; see the notes after them."], "adsorption_energy_eV": {"r²SCAN+rVV10": -1.58, "rev-vdW-DF2": -1.36, "RPBE-D3": -1.23, "HSE06-D3": -1.44, "ωB97M-V": -1.53}, "agreement": "The 5 functionals agree on the sign. They span 0.35 eV, or 22% of r²SCAN+rVV10's value.", "product_from_another_start": {"about": "In r²SCAN+rVV10 this lay below the whole adsorbate only on the first mesh. The barrier to this wasn't calculated and may be high, and other products may lie lower.", "mesh": "This state may have a partly filled band, so it and the clean slab also had single points with a Γ-centred 3×3 mesh. Those raise its energy in r²SCAN+rVV10 by 0.89 eV (51% of the first value), and give the values here. A rise from filling a band belongs to this coverage, and would be smaller for a more dilute adsorbate.", "binding": "It is split into H2N2 (with no bond to the surface) and 2 × H (bonded to the surface's O). Within the adsorbate 2 N–H bonds opened.", "energy_from_the_same_zero_eV": {"r²SCAN+rVV10": -0.86, "rev-vdW-DF2": -1.26, "RPBE-D3": -1.03, "HSE06-D3": null, "ωB97M-V": null}, "why_null": {"HSE06-D3": "It was run only on the first mesh, which is too coarse for this state.", "ωB97M-V": "This state may have a partly filled band, which a hybrid with full exchange at long range doesn't suit."}, "the_same_on_the_first_mesh_which_is_too_coarse_eV": {"r²SCAN+rVV10": -1.75, "rev-vdW-DF2": -2.17, "RPBE-D3": -1.93, "HSE06-D3": -1.54, "ωB97M-V": null}}, "log10_of_the_desorption_rate_per_s": {"about": "Only an estimate, which takes the binding energy for the barrier. Its prefactor of 1e15 per second is assumed, and could be off by two or three powers of ten. Each 0.1 eV of error in the energy is about another, and r²SCAN+rVV10 mostly binds too strongly, so the true rate is probably higher, and may lie outside the range. A reaction may come first.", "150 °C": {"r²SCAN+rVV10": -4, "range_over_the_functionals": [-4, 0]}, "300 °C": {"r²SCAN+rVV10": 1, "range_over_the_functionals": [1, 4]}}, "in_r²SCAN+rVV10": {"geometry": {"about": "A bond here is a distance within 0.4 Å of the sum of two covalent radii, or 0.3 Å with H.", "binding": "2 of its N are each bonded to 1 In of the surface.", "bonds_to_the_surface": {"adsorbate N (which had bonds to 2 H and 1 N) to surface In (which had bonds to 5 O)": {"ang": [2.44, 2.45], "bond_index_ICOBI": [0.27, 0.26]}}, "height_of_its_lowest_N_over_the_outermost_O_ang": 1.05, "its_most_changed_bonds_free_and_adsorbed_ang": {"N–N": [[1.434, 1.443]], "N–H": [[1.011, 1.019], [1.011, 1.016], [1.015, 1.019], [1.015, 1.018]]}, "largest_move_in_the_slab_but_for_H_ang": {"In": 0.11}, "shortest_distance_to_its_periodic_images_ang": 11.5}, "parts_of_the_energy_eV": {"straining_the_slab": 0.16, "straining_the_adsorbate": 0.09, "joining_the_two_in_those_shapes": -1.83}, "rVV10's_term_within_the_whole_eV": -0.23, "bader_charges_e": {"net_on_the_adsorbate's_atoms": 0.14, "at_its_closest_bonds_before_and_after": {"adsorbate N (which had bonds to 2 H and 1 N)": [-0.69, -0.74], "surface In (which had bonds to 5 O)": [1.9, 1.93]}}, "dipole_of_the_free_adsorbate_debye": 1.91, "shift_of_the_vacuum_level_on_adsorption_eV": -0.73, "vibrations": {"about": "Harmonic and unscaled. The slab is fixed. Modes against the surface are rough, and those under 100 cm⁻¹ aren't listed.", "free_per_cm": [3555, 3549, 3451, 3439, 1686, 1671, 1332, 1302, 1119, 990, 799, 427], "adsorbed_per_cm": [3525, 3493, 3429, 3408, 1662, 1642, 1368, 1244, 1107, 1073, 959, 561, 425, 314, 232, 167, 128, 100], "change_of_zero_point_energy_on_adsorption_eV": 0.09}, "other_relaxed_structures_on_the_first_mesh": [{"binding": "1 of its N is bonded to 1 In of the surface. It donates 1 hydrogen bond.", "closest_bonds": ["adsorbate N (which had bonds to 2 H and 1 N) to surface In (which had bonds to 5 O), 2.43 Å"], "energy_from_the_same_zero_eV": -1.54}], "structure": {"about": "In Å, from the slab's nearest atom, with z along the outward normal.", "cell_ang": [[14.324, 0.0, 0.0], [-7.162, 12.405, 0.0], [0.0, 0.0, 25.0]], "adsorbate": ["N -3.63 -0.99 1.48", "N -2.58 -0.01 1.53", "H -3.67 -1.54 2.33", "H -4.52 -0.50 1.41", "H -1.69 -0.50 1.65", "H -2.68 0.62 2.32"], "nearest_atoms_of_the_slab": ["O 0.00 0.00 0.00", "In -1.90 0.95 -0.62", "In -3.72 -2.47 -0.47", "In -0.34 -2.07 -0.49", "O -5.20 -1.20 -1.43", "O -2.26 -1.08 -1.26", "In -5.90 0.81 -0.95", "O -5.49 -3.24 0.45", "O -4.03 1.72 -0.94", "O -1.84 -3.41 0.11", "O -7.47 -0.26 -0.06", "O -1.73 2.98 -0.08", "In -7.05 -2.29 -0.68"]}}, "orbital_levels_from_the_vacuum_eV": {"about": "A thin slab's edges differ from a thick crystal's, and may be those of either face. An empty level within 1.2 eV of the vacuum is left out.", "r²SCAN+rVV10": {"clean_slab_over_the_whole_zone": {"highest_filled": -6.5, "lowest_empty": -5.09}, "free_adsorbate": {"highest_filled": -6.03}, "with_the_adsorbate_on_the_mesh": {"highest_filled": -5.78, "lowest_empty": -4.35, "shares_of_those_on_the_adsorbate": [0.0, 0.01]}}, "HSE06": {"clean_slab_over_the_whole_zone": {"highest_filled": -7.18, "lowest_empty": -4.79}, "free_adsorbate": {"highest_filled": -6.9}, "with_the_adsorbate_on_the_mesh": {"highest_filled": -6.47, "lowest_empty": -4.06, "shares_of_those_on_the_adsorbate": [0.0, 0.01]}}}, "notes_on_the_results": {"doubts": ["In the product from another start the highest filled level lies on the slab, and in HSE06 is 1.9 eV above that of the clean one, when both are counted from the vacuum on the slab's far side. That is close to the clean one's gap on the relaxations' mesh (2.4 eV), given that a transfer of charge also shifts the bands. So electrons have probably gone into the slab's conduction band. That energy may then depend more than usual on the coverage and the functional, and a self-trapped state, which could be lower, wasn't searched for."]}, "runs_below": "They are those on the slab with its adsorbate, and any that ran out of memory. The references' had like inputs, and are left out with their warnings. The first steps were stopped after six on purpose, which the DFT code can call a failure.", "run_times": ["search for poses with the learned potential PET-MAD-S 1.6.0 and D3 (126 atoms): 1,459 s on 16 vCPUs (AMD EPYC).", "r²SCAN+rVV10 first steps from several poses in the DFT code, 3 runs (126 atoms): 188 to 1,132 s each on 8 vCPUs (AMD EPYC, Intel Xeon).", "r²SCAN+rVV10 relaxation, 2 runs (126 atoms): 110 to 242 s each on 8 vCPUs (AMD EPYC, Intel Xeon).", "relaxations with a learned potential, and not DFT (126 atoms): 16 s on one shared H100.", "r²SCAN+rVV10 forces at displaced structures, for vibrations, in the DFT code (126 atoms): 2,805 s on 8 vCPUs (Intel Xeon).", "r²SCAN+rVV10 single point, 2 runs (126 atoms): 118 to 285 s each on 8 vCPUs (AMD EPYC).", "run in the DFT code that needed more memory, 3 runs: 205 to 1,554 s each on 8 vCPUs (AMD EPYC, Intel Xeon).", "r²SCAN+rVV10 single point, 2 runs (126 atoms): 258 to 262 s each on 16 vCPUs (Intel Xeon).", "rev-vdW-DF2 and RPBE single points, 2 runs (126 atoms): 53 to 62 s each on 8 vCPUs (Intel Xeon).", "HSE06 single point, 2 runs (126 atoms): 396 to 439 s each on 8 vCPUs (AMD EPYC).", "ωB97M-V single point, 2 runs (126 atoms): 842 to 1,620 s each on 16 vCPUs (AMD EPYC, Intel Xeon).", "rev-vdW-DF2 single point (126 atoms): 157 s on 16 vCPUs (Intel Xeon).", "RPBE single point (126 atoms): 122 s on 16 vCPUs (Intel Xeon)."]}